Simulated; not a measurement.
{"formula": "Cs2Mn(SeO4)2·6H2O", "space_group": "P2_1/c", "property": "relaxed structure and formation energy", "method": {"name": "r²SCAN+U (U = 1.7 eV on Mn)", "program": "dft", "known_error": "On oxides and halides with a U in our tests, it missed measured formation enthalpies by 0.03 eV per atom and volumes by 1% on average. Its competing phases and elements may have used any of our builds. Put on one zero, their energies agreed within 0.13 meV per atom in nine of ten, but about one magnetic run in fifty ended in another state."}, "notes": ["The hull is built from a list of measured and predicted phases of these elements, in the same method. Most of those were relaxed by a learned potential and then loosely by DFT, which in a few left the potential's cell as it was.", "The energies of the metals with a U, and of O₂, F₂ and Cl₂, each have a shift that is fitted to measured formation enthalpies.", "The formation energy leaves out zero-point energy, which matters with so much hydrogen.", "A label such as H1 counts that element's sites, in the structure's order.", "The formation energy is relative to bcc Cs, Mn's fitted energy, H₂ molecules, trigonal Se and O₂'s fitted energy.", "Our list of phases has no other structure of this formula, so none was compared.", "In our tests on oxides of divalent Mn or Ni, the gap in r²SCAN with a U was mostly too narrow, by up to 1.8 eV.", "r²SCAN+U can choose the wrong magnetic order, or give one to a crystal that really has none."], "caution": "Some of these results are doubtful; see the notes after them.", "values": {"formation_energy_eV_per_atom": -1.273, "energy_above_hull_meV_per_atom": 0, "band_gap_eV": 3.18, "gap_is_direct": false, "least_direct_gap_eV": 3.21, "density_g_per_cm3": 3.03, "volume_Å3_per_atom": 12.65, "magnetic_order": "ferromagnetic", "kind_of_order_is_decided_in_this_method": false, "net_moment_μB_per_formula_unit": 5.0, "dimensions_of_bonding": 3, "is_polar": false, "nearest_neighbours_Å": {"H–O": 0.98, "Se–O": 1.64, "Mn–O": 2.15, "Cs–O": 3.07}, "neighbours": {"Cs": "10 O at 3.07 to 3.78 Å [1 more O at 4.02 Å]", "Mn": "6 O (2 at 2.15, 2 at 2.21 and 2 at 2.22 Å) [MnO₆ octahedron]", "H1, H3, H4 and H5": "1 O at 0.98 Å, facing 1 O at 1.75 to 1.81 Å (O–H···O 169 to 174°)", "H2 and H6": "1 O at 0.98 Å, facing 1 O at 1.70 to 1.72 Å (O–H···O 170 to 175°)", "Se": "4 O (1 at 1.64, 2 at 1.65 and 1 at 1.66 Å) [SeO₄ tetrahedron]", "O1 and O3": "2 H at 0.98 Å (106 to 109° apart), 1 Mn at 2.21 to 2.22 Å and 1 Cs at 3.30 to 3.42 Å", "O2 and O6": "1 Se at 1.65 to 1.66 Å and 1 Cs at 3.07 to 3.13 Å", "O4": "1 Se at 1.64 Å and 3 Cs (1 at 3.36, 1 at 3.41 and 1 at 3.59 Å)", "O5": "2 H at 0.98 Å (105° apart), 1 Mn at 2.15 Å and 1 Cs at 3.78 Å", "O7": "1 Se at 1.65 Å and 2 Cs at 3.12 and 3.16 Å"}, "shortest_distances_of_other_pairs_Å": {"Cs–Se": 3.83}, "lowest_mixture_of_other_formulas": [{"formula": "H2O", "space_group": "Cmc2_1", "share_of_atoms": 0.553, "formation_energy_eV_per_atom": -1.094, "structure_is_from": "the Materials Project"}, {"formula": "Cs3(HSeO4)(SeO4)", "space_group": "P2_1/m", "share_of_atoms": 0.258, "formation_energy_eV_per_atom": -1.473, "structure_is_from": "the Materials Project"}, {"formula": "CsMn(SeO3)2", "space_group": "Pnma", "share_of_atoms": 0.092, "formation_energy_eV_per_atom": -1.451, "structure_is_by_analogy": true}, {"formula": "MnO2", "space_group": "P4_2/mnm", "share_of_atoms": 0.055, "formation_energy_eV_per_atom": -1.836, "structure_is_from": "the Materials Project"}, {"formula": "Mn(SeO3)2", "space_group": "P2_1/c", "share_of_atoms": 0.042, "formation_energy_eV_per_atom": -1.211, "structure_is_from": "the Materials Project"}], "energy_above_that_mixture_meV_per_atom": -2}, "measured": ["Measured at an unlisted temperature: a = 6.504 Å, b = 13.141 Å, c = 9.591 Å and β = 106.38° (Euler et al., Zeitschrift für Kristallographie - New Crystal Structures 218, 405, 2003; COD 8100516). The relaxed volume is 0.3% smaller. In the measured cell, the relaxed fractional coordinates put every atom but H within 0.05 Å of its measured place, and every H within 0.39 Å. A measured place of H is often rough, above all where it was found with X-rays, which hardly see H and put it too near the atom that it is bonded to.", "Measured: density 3.008 g/cm³ (single crystal, 293 K)."], "structure": {"cell": {"a": 6.503, "b": 13.135, "c": 9.563, "beta": 106.27}, "sites": [["Cs", "4e", 0.3517, 0.1476, 0.6358], ["Mn", "2a", 0, 0, 0], ["H", "4e", 0.0141, 0.6837, 0.6546], ["H", "4e", 0.0753, 0.5983, 0.7743], ["H", "4e", 0.0956, 0.1299, 0.2397], ["H", "4e", 0.3176, 0.0979, 0.2121], ["H", "4e", 0.342, 0.5626, 0.4033], ["H", "4e", 0.3207, 0.6399, 0.5215], ["Se", "4e", 0.2597, 0.6431, 0.1002], ["O", "4e", 0.0074, 0.1113, 0.8273], ["O", "4e", 0.0402, 0.6844, 0.1372], ["O", "4e", 0.1656, 0.1123, 0.1647], ["O", "4e", 0.1997, 0.5711, 0.9538], ["O", "4e", 0.299, 0.5677, 0.4935], ["O", "4e", 0.4052, 0.5747, 0.2378], ["O", "4e", 0.4056, 0.7409, 0.0776]], "relaxed_in": "r²SCAN+U (U = 1.7 eV on Mn)", "before_relaxation": {"source": "a measured one from the Crystallography Open Database", "space_group": "P2_1/c", "cell": {"a": 6.504, "b": 13.141, "c": 9.591, "beta": 106.38}, "sites": [["Cs", "4e", 0.3535, 0.1478, 0.6346], ["Mn", "2a", 0, 0, 0], ["H", "4e", 0.033, 0.665, 0.659], ["H", "4e", 0.055, 0.601, 0.754], ["H", "4e", 0.115, 0.131, 0.233], ["H", "4e", 0.259, 0.106, 0.205], ["H", "4e", 0.307, 0.563, 0.414], ["H", "4e", 0.307, 0.628, 0.502], ["Se", "4e", 0.2582, 0.6439, 0.0991], ["O", "4e", 0.0104, 0.1104, 0.8304], ["O", "4e", 0.0407, 0.6848, 0.1353], ["O", "4e", 0.1647, 0.1094, 0.1656], ["O", "4e", 0.1988, 0.5742, 0.9531], ["O", "4e", 0.2974, 0.5674, 0.4934], ["O", "4e", 0.3999, 0.5745, 0.2345], ["O", "4e", 0.4052, 0.7409, 0.0793]]}}, "notes_on_the_results": {"notes": ["DFT reaches this structure both by itself and after a learned potential has taken the relaxation's first steps. No distortion of lower symmetry was looked for, except any that an order of spins or orbitals brings, so the crystal may be unstable against one.", "The lowest orders that were compared lie within 1 meV per magnetic atom of each other, so in this method the crystal would order only below about 10 K, if at all, unless other pairs of spins couple more strongly.", "The relaxed crystal is itself among the listed phases, one from the Materials Project, and the Materials Project or the COD lists a sample in its space group.", "The magnetic order is undecided, since the lowest states are too close to rank with confidence.", "Occupations of the d shells' natural orbitals, out of 1 for each spin, with U = 1.7 eV on Mn: Mn, majority 1.00 × 3, 0.99 × 2 and minority 0.08, 0.07, 0.02 × 2, 0.01.", "The band gap is indirect, from the zone-boundary point k = (0.5, 0, 0) to Γ. Both edges of the gap belong to the majority spin. The least direct gap within one spin lies at Γ. Here k is in the reciprocal axes of the conventional cell."]}, "run_times": {"relaxation_and_ground_state": ["The learned potential PET-OMat, first guess at the structure, which DFT may not use (62 atoms): 20 s on 4 vCPUs (AMD EPYC).", "r²SCAN+U single point, 12 runs (spin-polarised): from 13 s (62 atoms, 12 k-points, light settings) to 75 s (62 atoms, 48 k-points) on 16 vCPUs (AMD EPYC), summing to 5.3 min.", "r²SCAN+U relaxation, 2 runs (62 atoms, 12 k-points, spin-polarised): 35 s (6 steps) and 54 s (8 steps) on 16 vCPUs (AMD EPYC).", "r²SCAN+U single point with band energies, 2 runs (62 atoms, 48 k-points, spin-polarised): 59 s (bands at 20 k-points) and 2.3 min (bands at 70 k-points) on 16 vCPUs (AMD EPYC).", "Together these used 2.7 vCPU-hours."]}}